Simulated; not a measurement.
{"series": "recombinative desorption, as the reaction changes (crystal: Si; face: (001)-2×1; cover of the other sites: H; site: two neighbouring top atoms that aren't dimerised; strain: strained by −1.5% in its plane)", "what_changes": "the reaction", "about": "These values are gathered from the members' own records, and the series may have further members that aren't given here. A pair of members is compared in the methods that have both. The methods disagree on it if two put it in opposite orders, each by more than any stated margin, and it's otherwise too close to tell if one is within that margin. Signs are counted likewise. A percentage is null where the mean size is within the margin. Agreement between methods doesn't show that they're right.", "quantities": [{"quantity": "the barrier from the lowest earlier minimum on the surface to the saddle, in eV", "methods_and_checks": ["Plane-wave PAW DFT on slabs in the DFT code, with no zero-point terms. A learned potential proposed the structures, r²SCAN+rVV10 converged them, and any other method is a single point on those. This sort of step missed our check against measurements. Against 6 measured barriers to the desorption of H₂ from Si, Ge and diamond, and of HCl and HBr from Ge, with zero-point terms added and the lowest of our mechanisms for each, r²SCAN+rVV10 was off by 0.33 eV on average (15% of their mean size), and too high in 4. On the same structures the error was 0.34 eV (15%) in HSE06-D3(BJ), 0.43 eV (19%) in rev-vdW-DF2, 0.49 eV (21%) in RPBE. Of 8 differences over 0.3 eV between those cases, r²SCAN+rVV10 had the right sign in 8, and was off by 0.63 eV (39%) on average. Most of the references rest on desorption peaks with an assumed prefactor, and are uncertain by about 15%. The largest misses, on diamond, are each for one mechanism. RPBE has no dispersion term, so can put a state that dispersion binds, as it does a large adsorbed molecule, far too high. The methods' agreement is therefore also counted without it. A value “on a cluster” is a hybrid's on the slab, corrected to the named method on a cluster that is cut from it, and so isn't independent of that hybrid's."], "members": [{"member": "Cl* + H* → HCl(g), with one atom from each of two neighbouring top atoms that aren't dimerised (SiH–Cl and SiH–H)", "r²SCAN+rVV10": 2.08, "CCSD(T) on a cluster": 2.33, "HSE06-D3(BJ)": 2.15, "rev-vdW-DF2": 1.93, "RPBE": 1.95, "ωB97M-V": 2.33}, {"member": "H* + H* → H₂(g), with one atom from each of two neighbouring top atoms that aren't dimerised (SiH–H and SiH–H)", "r²SCAN+rVV10": 2.69, "CCSD(T) on a cluster": 3.0, "HSE06-D3(BJ)": 2.64, "rev-vdW-DF2": 2.57, "RPBE": 2.52, "ωB97M-V": 2.97}], "agreement": {"margin": 0.03, "all methods but CCSD(T) on a cluster and RPBE": {"on_each_member's_sign": {"agree": 2, "disagree": 0}, "on_each_pair's_order": {"agree": 1, "disagree": 0}}, "all methods": {"on_each_member's_sign": {"agree": 2, "disagree": 0}, "on_each_pair's_order": {"agree": 1, "disagree": 0}}, "HSE06-D3(BJ) against r²SCAN+rVV10": {"on_each_member's_sign": {"agree": 2, "disagree": 0}, "on_each_pair's_order": {"agree": 1, "disagree": 0}, "mean_difference": 0.01, "mean_absolute_difference_as_percent_of_the_mean_size": 2.5, "mean_absolute_difference_in_changes_between_members_as_percent_of_their_mean_size": 19.7}, "rev-vdW-DF2 against r²SCAN+rVV10": {"on_each_member's_sign": {"agree": 2, "disagree": 0}, "on_each_pair's_order": {"agree": 1, "disagree": 0}, "mean_difference": -0.135, "mean_absolute_difference_as_percent_of_the_mean_size": 5.7, "mean_absolute_difference_in_changes_between_members_as_percent_of_their_mean_size": 4.9}, "ωB97M-V against r²SCAN+rVV10": {"on_each_member's_sign": {"agree": 2, "disagree": 0}, "on_each_pair's_order": {"agree": 1, "disagree": 0}, "mean_difference": 0.265, "mean_absolute_difference_as_percent_of_the_mean_size": 11.1, "mean_absolute_difference_in_changes_between_members_as_percent_of_their_mean_size": 4.9}, "CCSD(T) on a cluster against r²SCAN+rVV10": {"on_each_member's_sign": {"agree": 2, "disagree": 0}, "on_each_pair's_order": {"agree": 1, "disagree": 0}, "mean_difference": 0.28, "mean_absolute_difference_as_percent_of_the_mean_size": 11.7, "mean_absolute_difference_in_changes_between_members_as_percent_of_their_mean_size": 9.8}, "RPBE against r²SCAN+rVV10": {"on_each_member's_sign": {"agree": 2, "disagree": 0}, "on_each_pair's_order": {"agree": 1, "disagree": 0}, "mean_difference": -0.15, "mean_absolute_difference_as_percent_of_the_mean_size": 6.3, "mean_absolute_difference_in_changes_between_members_as_percent_of_their_mean_size": 6.6}}}, {"quantity": "the largest rise on the whole way from the reactants to the products, any desorption included, in eV", "methods_and_checks": ["Plane-wave PAW DFT on slabs in the DFT code, with no zero-point terms. A learned potential proposed the structures, r²SCAN+rVV10 converged them, and any other method is a single point on those. This sort of step missed our check against measurements. Against 6 measured barriers to the desorption of H₂ from Si, Ge and diamond, and of HCl and HBr from Ge, with zero-point terms added and the lowest of our mechanisms for each, r²SCAN+rVV10 was off by 0.33 eV on average (15% of their mean size), and too high in 4. On the same structures the error was 0.34 eV (15%) in HSE06-D3(BJ), 0.43 eV (19%) in rev-vdW-DF2, 0.49 eV (21%) in RPBE. Of 8 differences over 0.3 eV between those cases, r²SCAN+rVV10 had the right sign in 8, and was off by 0.63 eV (39%) on average. Most of the references rest on desorption peaks with an assumed prefactor, and are uncertain by about 15%. The largest misses, on diamond, are each for one mechanism. RPBE has no dispersion term, so can put a state that dispersion binds, as it does a large adsorbed molecule, far too high. The methods' agreement is therefore also counted without it. A value “on a cluster” is a hybrid's on the slab, corrected to the named method on a cluster that is cut from it, and so isn't independent of that hybrid's."], "members": [{"member": "Cl* + H* → HCl(g), with one atom from each of two neighbouring top atoms that aren't dimerised (SiH–Cl and SiH–H)", "r²SCAN+rVV10": 2.08, "CCSD(T) on a cluster": 2.33, "HSE06-D3(BJ)": 2.15, "rev-vdW-DF2": 1.93, "RPBE": 1.95, "ωB97M-V": 2.33}, {"member": "H* + H* → H₂(g), with one atom from each of two neighbouring top atoms that aren't dimerised (SiH–H and SiH–H)", "r²SCAN+rVV10": 2.69, "CCSD(T) on a cluster": 3.0, "HSE06-D3(BJ)": 2.64, "rev-vdW-DF2": 2.57, "RPBE": 2.52, "ωB97M-V": 2.97}], "agreement": {"margin": 0.03, "all methods but CCSD(T) on a cluster and RPBE": {"on_each_member's_sign": {"agree": 2, "disagree": 0}, "on_each_pair's_order": {"agree": 1, "disagree": 0}}, "all methods": {"on_each_member's_sign": {"agree": 2, "disagree": 0}, "on_each_pair's_order": {"agree": 1, "disagree": 0}}, "HSE06-D3(BJ) against r²SCAN+rVV10": {"on_each_member's_sign": {"agree": 2, "disagree": 0}, "on_each_pair's_order": {"agree": 1, "disagree": 0}, "mean_difference": 0.01, "mean_absolute_difference_as_percent_of_the_mean_size": 2.5, "mean_absolute_difference_in_changes_between_members_as_percent_of_their_mean_size": 19.7}, "rev-vdW-DF2 against r²SCAN+rVV10": {"on_each_member's_sign": {"agree": 2, "disagree": 0}, "on_each_pair's_order": {"agree": 1, "disagree": 0}, "mean_difference": -0.135, "mean_absolute_difference_as_percent_of_the_mean_size": 5.7, "mean_absolute_difference_in_changes_between_members_as_percent_of_their_mean_size": 4.9}, "ωB97M-V against r²SCAN+rVV10": {"on_each_member's_sign": {"agree": 2, "disagree": 0}, "on_each_pair's_order": {"agree": 1, "disagree": 0}, "mean_difference": 0.265, "mean_absolute_difference_as_percent_of_the_mean_size": 11.1, "mean_absolute_difference_in_changes_between_members_as_percent_of_their_mean_size": 4.9}, "CCSD(T) on a cluster against r²SCAN+rVV10": {"on_each_member's_sign": {"agree": 2, "disagree": 0}, "on_each_pair's_order": {"agree": 1, "disagree": 0}, "mean_difference": 0.28, "mean_absolute_difference_as_percent_of_the_mean_size": 11.7, "mean_absolute_difference_in_changes_between_members_as_percent_of_their_mean_size": 9.8}, "RPBE against r²SCAN+rVV10": {"on_each_member's_sign": {"agree": 2, "disagree": 0}, "on_each_pair's_order": {"agree": 1, "disagree": 0}, "mean_difference": -0.15, "mean_absolute_difference_as_percent_of_the_mean_size": 6.3, "mean_absolute_difference_in_changes_between_members_as_percent_of_their_mean_size": 6.6}}}, {"quantity": "the reaction energy, in eV", "methods_and_checks": ["Plane-wave PAW DFT on slabs in the DFT code, with no zero-point terms. A learned potential proposed the structures, r²SCAN+rVV10 converged them, and any other method is a single point on those. This sort of step missed our check against measurements. Against 6 measured barriers to the desorption of H₂ from Si, Ge and diamond, and of HCl and HBr from Ge, with zero-point terms added and the lowest of our mechanisms for each, r²SCAN+rVV10 was off by 0.33 eV on average (15% of their mean size), and too high in 4. On the same structures the error was 0.34 eV (15%) in HSE06-D3(BJ), 0.43 eV (19%) in rev-vdW-DF2, 0.49 eV (21%) in RPBE. Of 8 differences over 0.3 eV between those cases, r²SCAN+rVV10 had the right sign in 8, and was off by 0.63 eV (39%) on average. Most of the references rest on desorption peaks with an assumed prefactor, and are uncertain by about 15%. The largest misses, on diamond, are each for one mechanism. RPBE has no dispersion term, so can put a state that dispersion binds, as it does a large adsorbed molecule, far too high. The methods' agreement is therefore also counted without it. A value “on a cluster” is a hybrid's on the slab, corrected to the named method on a cluster that is cut from it, and so isn't independent of that hybrid's."], "members": [{"member": "Cl* + H* → HCl(g), with one atom from each of two neighbouring top atoms that aren't dimerised (SiH–Cl and SiH–H)", "r²SCAN+rVV10": 0.89, "CCSD(T) on a cluster": 0.89, "HSE06-D3(BJ)": 0.89, "rev-vdW-DF2": 0.85, "RPBE": 0.36, "ωB97M-V": 0.97}, {"member": "H* + H* → H₂(g), with one atom from each of two neighbouring top atoms that aren't dimerised (SiH–H and SiH–H)", "r²SCAN+rVV10": 0.17, "CCSD(T) on a cluster": 0.24, "HSE06-D3(BJ)": 0.19, "rev-vdW-DF2": 0.13, "RPBE": -0.14, "ωB97M-V": 0.3}], "agreement": {"margin": 0.03, "all methods but CCSD(T) on a cluster and RPBE": {"on_each_member's_sign": {"agree": 2, "disagree": 0}, "on_each_pair's_order": {"agree": 1, "disagree": 0}}, "all methods": {"on_each_member's_sign": {"agree": 1, "disagree": 1}, "on_each_pair's_order": {"agree": 1, "disagree": 0}}, "HSE06-D3(BJ) against r²SCAN+rVV10": {"on_each_member's_sign": {"agree": 2, "disagree": 0}, "on_each_pair's_order": {"agree": 1, "disagree": 0}, "mean_difference": 0.01, "mean_absolute_difference_as_percent_of_the_mean_size": 1.9, "mean_absolute_difference_in_changes_between_members_as_percent_of_their_mean_size": 2.8}, "rev-vdW-DF2 against r²SCAN+rVV10": {"on_each_member's_sign": {"agree": 2, "disagree": 0}, "on_each_pair's_order": {"agree": 1, "disagree": 0}, "mean_difference": -0.04, "mean_absolute_difference_as_percent_of_the_mean_size": 7.5, "mean_absolute_difference_in_changes_between_members_as_percent_of_their_mean_size": 0.0}, "ωB97M-V against r²SCAN+rVV10": {"on_each_member's_sign": {"agree": 2, "disagree": 0}, "on_each_pair's_order": {"agree": 1, "disagree": 0}, "mean_difference": 0.105, "mean_absolute_difference_as_percent_of_the_mean_size": 19.8, "mean_absolute_difference_in_changes_between_members_as_percent_of_their_mean_size": 6.9}, "CCSD(T) on a cluster against r²SCAN+rVV10": {"on_each_member's_sign": {"agree": 2, "disagree": 0}, "on_each_pair's_order": {"agree": 1, "disagree": 0}, "mean_difference": 0.035, "mean_absolute_difference_as_percent_of_the_mean_size": 6.6, "mean_absolute_difference_in_changes_between_members_as_percent_of_their_mean_size": 9.7}, "RPBE against r²SCAN+rVV10": {"on_each_member's_sign": {"agree": 1, "disagree": 1}, "on_each_pair's_order": {"agree": 1, "disagree": 0}, "mean_difference": -0.42, "mean_absolute_difference_as_percent_of_the_mean_size": 79.2, "mean_absolute_difference_in_changes_between_members_as_percent_of_their_mean_size": 30.6}}}]}